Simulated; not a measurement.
{"formula": "Cs2Tl3InI6", "space_group": "C2/m", "property": "relaxed structure and formation energy", "method": {"name": "r²SCAN+rVV10", "program": "our DFT code"}, "notes": ["A learned potential took the relaxation's first steps, and DFT finished it. No distortion of lower symmetry was looked for, except any that an order of spins or orbitals brings, so the crystal may be unstable against one.", "The values with spin–orbit coupling rest on a further run, with no atom moved. All the others leave it out. In our tests on six compounds, our DFT code and VASP differed by 0.01 eV per atom on average in the coupling's effect on the formation energy.", "The hull is built from a list of measured and predicted phases of these elements, in the same method. Most of those were relaxed by a learned potential and then loosely by DFT, which in a few left the potential's cell as it was.", "Without spin–orbit coupling, which lowers free atoms of Tl, Pb, Bi and Po, the cohesive energy is too high.", "A label such as Tl1 counts that element's sites, in the structure's order.", "The formation energy is relative to bcc Cs, hcp Tl, fcc In and solid I₂.", "Our list of phases has no other structure of this formula, so none was compared.", "Without spin–orbit coupling, the gap in r²SCAN+rVV10 of a halide of Tl or Pb is typically about 10% too narrow.", "With spin–orbit coupling a gap in r²SCAN+rVV10 is usually too narrow, so it needn't be nearer the real one than the gap without."], "values": {"formation_energy_eV_per_atom": -0.998, "energy_above_hull_meV_per_atom": 52, "cohesive_energy_eV_per_atom": 2.66, "band_gap_eV": 2.56, "gap_is_direct": false, "least_direct_gap_eV": 2.6, "density_g_per_cm3": 5.24, "volume_Å3_per_atom": 46.37, "magnetic_order": "none", "formation_energy_with_spin_orbit_eV_per_atom": -0.948, "band_gap_with_spin_orbit_eV": 2.35, "least_direct_gap_with_spin_orbit_eV": 2.38, "dimensions_of_bonding": 3, "is_polar": false, "nearest_neighbours_Å": {"Tl–I": 3.45, "In–I": 3.5, "Cs–I": 3.72}, "neighbours": {"Cs": "6 I (3 at 3.72, 2 at 3.74 and 1 at 3.78 Å) [CsI₆ octahedron, angles 85 to 95°]", "Tl1": "6 I (2 at 3.47 and 4 at 3.61 Å) [TlI₆ octahedron, angles 85 to 95°]", "Tl2": "6 I at 3.45 to 3.62 Å [TlI₆ octahedron, angles 86 to 96°]", "In": "6 I (2 at 3.50 and 4 at 3.59 Å) [InI₆ octahedron, angles 84 to 96°]", "I1": "3 Tl (1 at 3.47 and 2 at 3.49 Å) and 3 Cs (2 at 3.74 and 1 at 3.78 Å)", "I2": "3 Tl (2 at 3.45 and 1 at 3.62 Å), 1 In at 3.50 Å and 2 Cs at 3.72 Å", "I3": "3 Tl (1 at 3.47 and 2 at 3.61 Å), 2 In at 3.59 Å and 1 Cs at 3.72 Å"}, "lowest_mixture_of_other_formulas": [{"formula": "TlI", "space_group": "Cmcm", "share_of_atoms": 0.5, "formation_energy_eV_per_atom": -0.724, "structure_is_from": "the Materials Project"}, {"formula": "CsI", "space_group": "Pm-3m", "share_of_atoms": 0.333, "formation_energy_eV_per_atom": -1.802, "structure_is_from": "the Materials Project"}, {"formula": "InI", "space_group": "Cmcm", "share_of_atoms": 0.167, "formation_energy_eV_per_atom": -0.522, "structure_is_from": "the Materials Project"}], "energy_above_that_mixture_meV_per_atom": 52}, "structure": {"cell": {"a": 22.113, "b": 5.053, "c": 10.228, "beta": 103.18}, "sites": [["Cs", "4i", 0.3361, 0, 0.1728], ["Tl", "2a", 0, 0, 0], ["Tl", "4i", 0.3299, 0, 0.6656], ["In", "2c", 0, 0, 0.5], ["I", "4i", 0.1608, 0, 0.0958], ["I", "4i", 0.1622, 0, 0.5592], ["I", "4i", 0.4909, 0, 0.7435]], "relaxed_in": "r²SCAN+rVV10", "before_relaxation": {"source": "a calculated one from the Alexandria database", "space_group": "C2/m", "cell": {"a": 22.608, "b": 5.179, "c": 10.406, "beta": 103.08}, "sites": [["Cs", "4i", 0.3352, 0, 0.1729], ["Tl", "2a", 0, 0, 0], ["Tl", "4i", 0.3329, 0, 0.6658], ["In", "2c", 0, 0, 0.5], ["I", "4i", 0.1602, 0, 0.0946], ["I", "4i", 0.1622, 0, 0.5601], ["I", "4i", 0.4927, 0, 0.7434]]}}, "notes_on_the_results": {"notes": ["Through its 6 I, Tl1 shares edges with 6 Tl and 2 In, and corners with 4 In. Through its 6 I, Tl2 shares edges with 6 Tl and 2 In, and a corner with 1 In. Through its 6 I, In shares edges with 6 Tl and 2 In, and corners with 6 Tl. That count leaves out Cs.", "No moments survive from a start with parallel spins.", "The band gap is indirect, from the zone-boundary point k = (1, 0, 0) to the zone-boundary point k = (0.5, 0.5, 0). The least direct gap lies at the zone-boundary point k = (1, 0, 0). Here k is in the reciprocal axes of the conventional cell."], "on_the_method": {"known_error": "On compounds with a large volume per atom in our tests, it missed measured formation enthalpies by 0.06 eV per atom and volumes by 1.7% on average. Its competing phases and elements may have used any of our builds. Put on one zero, their energies agreed within 0.13 meV per atom in nine of ten, but about one magnetic run in fifty ended in another state."}}, "run_times": {"relaxation_and_ground_state": ["The learned potential PET-MAD, first guess at the structure, which DFT may not use (12 atoms): 10 s on 4 vCPUs (Intel Xeon).", "Our DFT code, r²SCAN+rVV10 single point (12 atoms, 25 k-points, spin-polarised): 10 s on 16 vCPUs (Intel Xeon).", "Our DFT code, r²SCAN+rVV10 single point (12 atoms, 15 k-points): 14 s on 4 vCPUs (Intel Xeon).", "Our DFT code, r²SCAN+rVV10 relaxation, 2 runs (12 atoms): 7 s (25 k-points, 6 steps) and 11 s (80 k-points, 2 steps) on 16 vCPUs.", "Our DFT code, r²SCAN+rVV10 single point with band energies, 3 runs (12 atoms, 25 k-points): from 4 s (bands at 15 k-points) to 13 s (bands at 28 k-points) on 16 vCPUs, summing to 24 s.", "Our DFT code, r²SCAN+rVV10+SOC single point with band energies, 2 runs (12 atoms, 15 k-points): 20 s (bands at 8 k-points) and 30 s (with a search for the band edges over many further k-points) on 16 vCPUs (Intel Xeon).", "Together these used 29 vCPU-minutes."]}}